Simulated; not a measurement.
{"formula": "In4SnSe8", "space_group": "R3m", "property": "band gap under pressure", "method": {"name": "r²SCAN+rVV10, from cells of slightly less and more volume with the shape and atoms relaxed, at 0 K", "program": "dft", "known_error": "In our tests of r²SCAN on nine mostly stiff crystals without moments, the gap's dE/d ln V was on average 1.0 eV from the measured one and its dE/dP 7 meV per GPa, though a soft crystal's error per GPa can be many times that."}, "notes": ["The slopes leave out spin–orbit coupling, which can change them."], "caution": "The crystal's structure or ground state is in some doubt; see the notes after the results.", "values": {"gap_slope_with_pressure_meV_per_GPa": 58.3, "gap_slope_with_log_volume_eV": -2.78, "least_direct_gap_slope_with_log_volume_eV": -3.16, "hydrostatic_bulk_modulus_GPa": 47.7}, "structure": {"cell": {"a": 7.906, "c": 19.347}, "sites": [["In", "3a", 0, 0, 0], ["In", "9b", 0.152, 0.848, 0.4665], ["Sn", "3a", 0, 0, 0.6205], ["Se", "3a", 0, 0, 0.3804], ["Se", "3a", 0, 0, 0.8664], ["Se", "9b", 0.1546, 0.8454, 0.716], ["Se", "9b", 0.1677, 0.8323, 0.2166]], "relaxed_in": "r²SCAN+rVV10", "starting_structure": "a calculated one, made by putting other elements into a structure from the Materials Project or the Crystallography Open Database and relaxing it with the learned potential PET-OMat"}, "ground_state": {"method": "r²SCAN+rVV10", "program": "dft", "energy_above_hull_meV_per_atom": 12, "band_gap_eV": 0.13, "band_gap_with_spin_orbit_eV": 0.1, "magnetic_order": "none"}, "notes_on_the_results": {"notes": ["With 1% less and more volume (steps of 0.01 in ln V), and the shape and atoms relaxed, the pressure changes by +0.49 and −0.47 GPa, which is a bulk modulus of 47.7 GPa. Each 1% of volume changes a by 0.35% and c by 0.30%.", "The r²SCAN+rVV10 gap changes by +28 meV when squeezed and by −28 meV when stretched, so dE/d ln V is −2.78 eV and dE/dP is 58.3 meV per GPa.", "The least direct gap changes by +31 meV when squeezed and by −32 meV when stretched, so its dE/d ln V is −3.16 eV and its dE/dP is 66.1 meV per GPa.", "The remaining notes are on the crystal's structure and ground state.", "In r²SCAN+rVV10, a gap as narrow as this crystal's is often half the real one, or less."]}, "run_times": {"this_property": ["r²SCAN+rVV10 relaxation in a fixed cell, 5 runs (13 atoms, 5×5×5 k-mesh): from 10 s (1 step) to 28 s (5 steps) on 16 vCPUs (AMD EPYC), summing to 1.7 min.", "r²SCAN+rVV10 single point with band energies, 3 runs (13 atoms, 4×4×4 k-mesh, bands at 62 k-points): 14 to 17 s each on 16 vCPUs (AMD EPYC), summing to 48 s.", "Together these used 40 vCPU-minutes."]}}